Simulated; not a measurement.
{"material": "amorphous Zr₀.₈Mg₀.₂O₁.₅₄N₀.₁₇ on GaN", "family": "amorphous insulators on GaN and silicon carbide", "design": {"channel": "GaN", "host": "Zr", "guest": "Mg", "share": 0.2, "nitrogen": 0.1}, "what": "one periodic stack of amorphous Zr₀.₈Mg₀.₂O₁.₅₄N₀.₁₇ and GaN(0001), with two interfaces", "formula": "Ga120Mg8Zr32H18N128O69", "method": "Quenched from the melt with the learned potential PET-MAD, and partly relaxed in r²SCAN with the channel's inner planes held. The barriers use this stack's line-up, HSE06 edges for the channel, and dielectric-dependent PBE0 edges for the vibrating glass. The channel is two mirrored halves, whose backs are capped with hydrogen and face each other across a gap.", "check_against_measurements": {"summary": "Barriers for holes were compared with 18 photoemission values from three groups, mostly of simple oxides on GaN. A change of insulator within one group's values was 0.63 eV off, against 1.03 eV for predicting no change, but among the metal oxides alone it was hardly better than predicting no change. Barriers for electrons failed the same check (1.6 eV off, no better than no change), and oxynitrides, the interface's own dipole and the other properties are unchecked.", "properties": {"barrier for holes": {"bar": "missed, with an error in a change of 0.63 eV, where 0.5 was allowed and predicting no change gives 1.03", "least_change_taken_as_resolved": "0.65 eV"}}, "failed": {"barrier for electrons": "an error in a change of 1.63 eV, against a bar of 0.50 and 1.60 for predicting no change"}}, "known_limit": "Against 12 measured cases on GaN and SiC, ten of this method's conduction edges were within about 0.8 eV, as often high as low. MgO's was about 3 eV too low, and that of an oxide of Al and Ti 1.5 eV too high. So a change in the barrier for electrons between insulators was no better than predicting none.", "caveats": ["By our own rule, a cell is partly crystallised if its cations' strongest Bragg peak is over half a perfect crystal's. Glassy ones have 0.15 to 0.4 of it, and some lie between.", "The hybrid's gaps of these glasses can miss those of real films by about 2 eV either way. Silica's is 9.9 eV against a measured 8.9 (Afanas'ev and Stesmans, 2000), and MgO's barriers on GaN are 2.3 eV for holes and 0.1 for electrons, against a measured 1.2 and 2.8 (Supardan and colleagues, 2019)."], "against_photoemission": "This very pair wasn't compared. In the check's ZrO₂ on GaN, the insulator's conduction edge over the channel's valence edge is 0.32 eV below one group's measured value, and the barrier for holes is 0.75 eV above one group's measured value. Nitrogen moves the valence edge, and this design may miss by another amount.", "quench_ps": 13.8, "partly_crystallised": false, "strongest_bragg_peak_of_the_cations": 0.275, "barriers_ev": {"electrons": 1.819, "holes": 0.045}, "r2scan_gap_at_one_k_point_ev": 1.366, "largest_force_left_ev_angstrom": 0.054, "structure_from_learned_potential": {"lattice_angstrom": [[9.567, 5.524, 0.0], [-9.567, 5.524, 0.0], [0.0, 0.0, 45.293]], "sites_fractional": [["Ga", 0.9994, 0.4979, 0.6186], ["Ga", 0.1569, 0.8311, 0.6194], ["Ga", 0.0072, 0.0105, 0.6171], ["Ga", 0.173, 0.3428, 0.6205], ["Ga", 0.3339, 0.6716, 0.6198], ["Ga", 0.3383, 0.175, 0.6205], ["Ga", 0.507, 0.5082, 0.6209], ["Ga", 0.6645, 0.8354, 0.62], ["Ga", 0.5037, 0.0074, 0.6204], ["Ga", 0.6704, 0.3417, 0.6191], ["Ga", 0.8643, 0.6821, 0.6204], ["Ga", 0.8363, 0.1737, 0.6171], ["N", 0.1678, 0.6682, 0.6051], ["N", 0.3314, 0.0015, 0.6079], ["N", 0.1741, 0.1772, 0.6052], ["N", 0.3412, 0.5088, 0.606], ["N", 0.5001, 0.8382, 0.6057], ["N", 0.5037, 0.3406, 0.6057], ["N", 0.6808, 0.6734, 0.6084], ["N", 0.8332, 0.0025, 0.6059], ["N", 0.6679, 0.1737, 0.605], ["N", 0.8365, 0.5055, 0.6052], ["N", 0.0056, 0.8489, 0.6017], ["N", 0.0055, 0.3353, 0.6043], ["Ga", 0.1671, 0.6669, 0.5622], ["Ga", 0.3326, 1.0, 0.5631], ["Ga", 0.1681, 0.1684, 0.5622], ["Ga", 0.3343, 0.5011, 0.5626], ["Ga", 0.4996, 0.8337, 0.5624], ["Ga", 0.5003, 0.3344, 0.5624], ["Ga", 0.6692, 0.6675, 0.5634], ["Ga", 0.8332, 0.9996, 0.5621], ["Ga", 0.6663, 0.1674, 0.5619], ["Ga", 0.8336, 0.5008, 0.562], ["Ga", 0.0002, 0.8346, 0.5604], ["Ga", 0.0015, 0.3338, 0.5617], ["N", 0.0, 0.5, 0.548], ["N", 0.1667, 0.8333, 0.548], ["N", 0.0, 0.0, 0.548], ["N", 0.1667, 0.3333, 0.548], ["N", 0.3333, 0.6667, 0.548], ["N", 0.3333, 0.1667, 0.548], ["N", 0.5, 0.5, 0.548], ["N", 0.6667, 0.8333, 0.548], ["N", 0.5, 0.0, 0.548], ["N", 0.6667, 0.3333, 0.548], ["N", 0.8333, 0.6667, 0.548], ["N", 0.8333, 0.1667, 0.548], ["Ga", 0.0, 0.5, 0.5048], ["Ga", 0.1667, 0.8333, 0.5048], ["Ga", 0.0, 0.0, 0.5048], ["Ga", 0.1667, 0.3333, 0.5048], ["Ga", 0.3333, 0.6667, 0.5048], ["Ga", 0.3333, 0.1667, 0.5048], ["Ga", 0.5, 0.5, 0.5048], ["Ga", 0.6667, 0.8333, 0.5048], ["Ga", 0.5, 0.0, 0.5048], ["Ga", 0.6667, 0.3333, 0.5048], ["Ga", 0.8333, 0.6667, 0.5048], ["Ga", 0.8333, 0.1667, 0.5048], ["N", 0.1667, 0.6667, 0.4907], ["N", 0.3333, 1.0, 0.4907], ["N", 0.1667, 0.1667, 0.4907], ["N", 0.3333, 0.5, 0.4907], ["N", 0.5, 0.8333, 0.4907], ["N", 0.5, 0.3333, 0.4907], ["N", 0.6667, 0.6667, 0.4907], ["N", 0.8333, 1.0, 0.4907], ["N", 0.6667, 0.1667, 0.4907], ["N", 0.8333, 0.5, 0.4907], ["N", 0.0, 0.8333, 0.4907], ["N", 1.0, 0.3333, 0.4907], ["Ga", 0.1667, 0.6667, 0.4474], ["Ga", 0.3333, 1.0, 0.4474], ["Ga", 0.1667, 0.1667, 0.4474], ["Ga", 0.3333, 0.5, 0.4474], ["Ga", 0.5, 0.8333, 0.4474], ["Ga", 0.5, 0.3333, 0.4474], ["Ga", 0.6667, 0.6667, 0.4474], ["Ga", 0.8333, 1.0, 0.4474], ["Ga", 0.6667, 0.1667, 0.4474], ["Ga", 0.8333, 0.5, 0.4474], ["Ga", 0.0, 0.8333, 0.4474], ["Ga", 1.0, 0.3333, 0.4474], ["N", 0.0, 0.5, 0.4333], ["N", 0.1667, 0.8333, 0.4333], ["N", 0.0, 0.0, 0.4333], ["N", 0.1667, 0.3333, 0.4333], ["N", 0.3333, 0.6667, 0.4333], ["N", 0.3333, 0.1667, 0.4333], ["N", 0.5, 0.5, 0.4333], ["N", 0.6667, 0.8333, 0.4333], ["N", 0.5, 0.0, 0.4333], ["N", 0.6667, 0.3333, 0.4333], ["N", 0.8333, 0.6667, 0.4333], ["N", 0.8333, 0.1667, 0.4333], ["Ga", 0.0, 0.5, 0.3901], ["Ga", 0.1667, 0.8333, 0.3901], ["Ga", 0.0, 0.0, 0.3901], ["Ga", 0.1667, 0.3333, 0.3901], ["Ga", 0.3333, 0.6667, 0.3901], ["Ga", 0.3333, 0.1667, 0.3901], ["Ga", 0.5, 0.5, 0.3901], ["Ga", 0.6667, 0.8333, 0.3901], ["Ga", 0.5, 0.0, 0.3901], ["Ga", 0.6667, 0.3333, 0.3901], ["Ga", 0.8333, 0.6667, 0.3901], ["Ga", 0.8333, 0.1667, 0.3901], ["N", 0.1667, 0.6667, 0.376], ["N", 0.3333, 1.0, 0.376], ["N", 0.1667, 0.1667, 0.376], ["N", 0.3333, 0.5, 0.376], ["N", 0.5, 0.8333, 0.376], ["N", 0.5, 0.3333, 0.376], ["N", 0.6667, 0.6667, 0.376], ["N", 0.8333, 1.0, 0.376], ["N", 0.6667, 0.1667, 0.376], ["N", 0.8333, 0.5, 0.376], ["N", 0.0, 0.8333, 0.376], ["N", 1.0, 0.3333, 0.376], ["H", 0.3333, 1.0, 0.3535], ["H", 0.1667, 0.1667, 0.3535], ["H", 0.3333, 0.5, 0.3535], ["H", 0.5, 0.8333, 0.3535], ["H", 0.6667, 0.6667, 0.3535], ["H", 0.6667, 0.1667, 0.3535], ["H", 0.8333, 0.5, 0.3535], ["H", 0.0, 0.8333, 0.3535], ["H", 1.0, 0.3333, 0.3535], ["Ga", 0.0009, 0.5006, 0.0006], ["Ga", 0.1672, 0.8243, 0.9989], ["Ga", 0.9965, 0.9921, 0.9991], ["Ga", 0.1675, 0.3312, 0.008], ["Ga", 0.3336, 0.66, 0.9991], ["Ga", 0.331, 0.1592, 0.0001], ["Ga", 0.5014, 0.4961, 0.0011], ["Ga", 0.6648, 0.8289, 0.0017], ["Ga", 0.4997, 0.9944, 0.9981], ["Ga", 0.6665, 0.3301, 0.9996], ["Ga", 0.8316, 0.6621, 0.0011], ["Ga", 0.8331, 0.1655, 0.0013], ["N", 0.169, 0.6627, 0.0142], ["N", 0.3324, 0.9938, 0.013], ["N", 0.1645, 0.1611, 0.0135], ["N", 0.3347, 0.4963, 0.0154], ["N", 0.4966, 0.8276, 0.014], ["N", 0.4978, 0.326, 0.0139], ["N", 0.6642, 0.6628, 0.0154], ["N", 0.8348, 0.9987, 0.0142], ["N", 0.6647, 0.1632, 0.0141], ["N", 0.8321, 0.4949, 0.0145], ["N", 0.0033, 0.8299, 0.014], ["N", 0.0005, 0.3325, 0.0145], ["Ga", 0.1674, 0.6668, 0.0572], ["Ga", 0.3335, 0.9984, 0.0567], ["Ga", 0.1664, 0.1639, 0.058], ["Ga", 0.3355, 0.5019, 0.0585], ["Ga", 0.4994, 0.833, 0.0571], ["Ga", 0.5002, 0.3323, 0.0572], ["Ga", 0.6666, 0.6665, 0.0579], ["Ga", 0.8338, 0.9998, 0.0574], ["Ga", 0.6655, 0.166, 0.0571], ["Ga", 0.8327, 0.4992, 0.0574], ["Ga", 0.0009, 0.8327, 0.0571], ["Ga", 0.9984, 0.3335, 0.0584], ["N", 0.0, 0.5, 0.0715], ["N", 0.1667, 0.8333, 0.0715], ["N", 0.0, 0.0, 0.0715], ["N", 0.1667, 0.3333, 0.0715], ["N", 0.3333, 0.6667, 0.0715], ["N", 0.3333, 0.1667, 0.0715], ["N", 0.5, 0.5, 0.0715], ["N", 0.6667, 0.8333, 0.0715], ["N", 0.5, 0.0, 0.0715], ["N", 0.6667, 0.3333, 0.0715], ["N", 0.8333, 0.6667, 0.0715], ["N", 0.8333, 0.1667, 0.0715], ["Ga", 0.0, 0.5, 0.1147], ["Ga", 0.1667, 0.8333, 0.1147], ["Ga", 0.0, 0.0, 0.1147], ["Ga", 0.1667, 0.3333, 0.1147], ["Ga", 0.3333, 0.6667, 0.1147], ["Ga", 0.3333, 0.1667, 0.1147], ["Ga", 0.5, 0.5, 0.1147], ["Ga", 0.6667, 0.8333, 0.1147], ["Ga", 0.5, 0.0, 0.1147], ["Ga", 0.6667, 0.3333, 0.1147], ["Ga", 0.8333, 0.6667, 0.1147], ["Ga", 0.8333, 0.1667, 0.1147], ["N", 0.1667, 0.6667, 0.1288], ["N", 0.3333, 1.0, 0.1288], ["N", 0.1667, 0.1667, 0.1288], ["N", 0.3333, 0.5, 0.1288], ["N", 0.5, 0.8333, 0.1288], ["N", 0.5, 0.3333, 0.1288], ["N", 0.6667, 0.6667, 0.1288], ["N", 0.8333, 1.0, 0.1288], ["N", 0.6667, 0.1667, 0.1288], ["N", 0.8333, 0.5, 0.1288], ["N", 0.0, 0.8333, 0.1288], ["N", 1.0, 0.3333, 0.1288], ["Ga", 0.1667, 0.6667, 0.172], ["Ga", 0.3333, 1.0, 0.172], ["Ga", 0.1667, 0.1667, 0.172], ["Ga", 0.3333, 0.5, 0.172], ["Ga", 0.5, 0.8333, 0.172], ["Ga", 0.5, 0.3333, 0.172], ["Ga", 0.6667, 0.6667, 0.172], ["Ga", 0.8333, 1.0, 0.172], ["Ga", 0.6667, 0.1667, 0.172], ["Ga", 0.8333, 0.5, 0.172], ["Ga", 0.0, 0.8333, 0.172], ["Ga", 1.0, 0.3333, 0.172], ["N", 0.0, 0.5, 0.1862], ["N", 0.1667, 0.8333, 0.1862], ["N", 0.0, 0.0, 0.1862], ["N", 0.1667, 0.3333, 0.1862], ["N", 0.3333, 0.6667, 0.1862], ["N", 0.3333, 0.1667, 0.1862], ["N", 0.5, 0.5, 0.1862], ["N", 0.6667, 0.8333, 0.1862], ["N", 0.5, 0.0, 0.1862], ["N", 0.6667, 0.3333, 0.1862], ["N", 0.8333, 0.6667, 0.1862], ["N", 0.8333, 0.1667, 0.1862], ["Ga", 0.0, 0.5, 0.2294], ["Ga", 0.1667, 0.8333, 0.2294], ["Ga", 0.0, 0.0, 0.2294], ["Ga", 0.1667, 0.3333, 0.2294], ["Ga", 0.3333, 0.6667, 0.2294], ["Ga", 0.3333, 0.1667, 0.2294], ["Ga", 0.5, 0.5, 0.2294], ["Ga", 0.6667, 0.8333, 0.2294], ["Ga", 0.5, 0.0, 0.2294], ["Ga", 0.6667, 0.3333, 0.2294], ["Ga", 0.8333, 0.6667, 0.2294], ["Ga", 0.8333, 0.1667, 0.2294], ["N", 0.1667, 0.6667, 0.2435], ["N", 0.3333, 1.0, 0.2435], ["N", 0.1667, 0.1667, 0.2435], ["N", 0.3333, 0.5, 0.2435], ["N", 0.5, 0.8333, 0.2435], ["N", 0.5, 0.3333, 0.2435], ["N", 0.6667, 0.6667, 0.2435], ["N", 0.8333, 1.0, 0.2435], ["N", 0.6667, 0.1667, 0.2435], ["N", 0.8333, 0.5, 0.2435], ["N", 0.0, 0.8333, 0.2435], ["N", 1.0, 0.3333, 0.2435], ["H", 0.3333, 1.0, 0.266], ["H", 0.1667, 0.1667, 0.266], ["H", 0.3333, 0.5, 0.266], ["H", 0.5, 0.8333, 0.266], ["H", 0.6667, 0.6667, 0.266], ["H", 0.6667, 0.1667, 0.266], ["H", 0.8333, 0.5, 0.266], ["H", 0.0, 0.8333, 0.266], ["H", 1.0, 0.3333, 0.266], ["N", 0.0281, 0.7442, 0.6522], ["Zr", 0.8322, 0.0077, 0.6818], ["N", 0.8101, 0.0428, 0.8247], ["O", 0.117, 0.701, 0.8918], ["O", 0.8821, 0.5827, 0.7714], ["O", 0.242, 0.6848, 0.7769], ["O", 0.4224, 0.9826, 0.8061], ["O", 0.169, 0.2273, 0.7549], ["N", 0.6814, 0.0149, 0.7061], ["O", 0.3529, 0.13, 0.7669], ["O", 0.624, 0.8853, 0.7775], ["O", 0.6463, 0.6405, 0.9112], ["O", 0.5422, 0.6043, 0.767], ["Zr", 0.4773, 0.3023, 0.9355], ["O", 0.5589, 0.2791, 0.8383], ["Zr", 0.1522, 0.9568, 0.9353], ["O", 0.3672, 0.4188, 0.8081], ["O", 0.639, 0.8382, 0.661], ["Zr", 0.873, 0.2362, 0.8099], ["O", 0.4545, 0.903, 0.7373], ["O", 0.2817, 0.1234, 0.8277], ["Zr", 0.8064, 0.7987, 0.9342], ["O", 0.7902, 0.2768, 0.726], ["O", 0.179, 0.8112, 0.9566], ["Zr", 0.521, 0.3605, 0.689], ["Zr", 0.0632, 0.3292, 0.7422], ["Zr", 0.472, 0.8586, 0.6899], ["O", 0.3804, 0.3867, 0.9095], ["O", 0.6532, 0.5357, 0.7144], ["O", 0.5187, 0.9887, 0.9581], ["O", 0.5453, 0.4999, 0.856], ["Zr", 0.8427, 0.3615, 0.933], ["Mg", 0.7901, 0.9363, 0.8646], ["O", 0.7559, 0.7009, 0.8032], ["Mg", 0.7699, 0.3764, 0.7602], ["O", 0.0041, 0.5045, 0.9601], ["O", 0.8892, 0.1254, 0.7642], ["Zr", 0.322, 0.0031, 0.7277], ["O", 0.7641, 0.9357, 0.9074], ["Zr", 0.0136, 0.8416, 0.6893], ["N", 0.2731, 0.4855, 0.7595], ["Zr", 0.5182, 0.2044, 0.7974], ["O", 0.1721, 0.8551, 0.7572], ["Zr", 0.1765, 0.6292, 0.928], ["O", 0.5904, 0.3887, 0.772], ["O", 0.3511, 0.3552, 0.7105], ["Zr", 0.3704, 0.3716, 0.7626], ["Zr", 0.0723, 0.8459, 0.8703], ["O", 0.8351, 0.3205, 0.8475], ["Zr", 0.1805, 0.1902, 0.686], ["O", 0.0275, 0.443, 0.9075], ["Zr", 0.2214, 0.9497, 0.7976], ["O", 0.0231, 0.0265, 0.659], ["O", 0.8169, 0.6698, 0.9621], ["Zr", 0.6944, 0.0633, 0.7509], ["O", 0.6193, 0.7849, 0.8453], ["O", 0.9829, 0.4636, 0.6582], ["O", 0.9717, 0.8225, 0.9108], ["O", 0.0793, 0.2904, 0.8124], ["Mg", 0.3324, 0.5155, 0.6855], ["O", 0.3303, 0.6358, 0.9043], ["O", 0.5768, 0.0227, 0.8588], ["O", 0.4731, 0.6869, 0.7114], ["Zr", 0.2161, 0.5055, 0.8036], ["Zr", 0.6448, 0.2164, 0.8721], ["O", 0.0999, 0.5384, 0.8341], ["Mg", 0.6314, 0.6805, 0.6882], ["O", 0.42, 0.6853, 0.8093], ["O", 0.3196, 0.6202, 0.9594], ["O", 0.5089, 0.5174, 0.6626], ["O", 0.2242, 0.9978, 0.8951], ["Zr", 0.0925, 0.1275, 0.8311], ["O", 0.4816, 0.473, 0.9611], ["Zr", 0.6964, 0.1997, 0.6864], ["O", 0.1919, 0.353, 0.6611], ["Zr", 0.5548, 0.61, 0.8194], ["O", 0.0496, 0.9924, 0.7936], ["O", 0.8264, 0.8213, 0.6918], ["O", 0.3158, 0.1409, 0.9581], ["O", 0.6622, 0.3411, 0.661], ["Zr", 0.6876, 0.019, 0.9369], ["Mg", 0.8291, 0.9137, 0.7909], ["Zr", 0.7353, 0.6376, 0.7549], ["O", 0.8236, 0.1625, 0.6581], ["O", 0.8865, 0.6318, 0.8568], ["Mg", 0.9095, 0.6689, 0.8137], ["O", 0.9971, 0.1626, 0.7075], ["Mg", 0.7125, 0.5556, 0.8808], ["O", 0.8518, 0.8399, 0.751], ["Zr", 0.0753, 0.6278, 0.7507], ["O", 0.9755, 0.9534, 0.8572], ["O", 0.7851, 0.4351, 0.8978], ["Zr", 0.9816, 0.5127, 0.8683], ["Zr", 0.4276, 0.7102, 0.7576], ["O", 0.6774, 0.8449, 0.9611], ["O", 0.9992, 0.6796, 0.7129], ["O", 0.2772, 0.8485, 0.6951], ["Zr", 0.1124, 0.6235, 0.6813], ["O", 0.5101, 0.1844, 0.7097], ["N", 0.6895, 0.1942, 0.785], ["Zr", 0.3953, 0.2932, 0.8637], ["O", 0.7343, 0.1795, 0.909], ["O", 0.3176, 0.6701, 0.662], ["Mg", 0.0382, 0.0273, 0.7495], ["O", 0.1034, 0.8057, 0.8269], ["O", 0.6638, 0.3354, 0.9578], ["Zr", 0.4458, 0.5741, 0.9254], ["O", 0.8339, 0.1853, 0.9605], ["N", 0.1218, 0.52, 0.718], ["O", 0.9956, 0.4192, 0.7741], ["N", 0.158, 0.0204, 0.7119], ["O", 0.2, 0.2522, 0.8639], ["N", 0.4961, 0.2377, 0.896], ["Zr", 0.5724, 0.9185, 0.8226], ["O", 0.0008, 0.9775, 0.9582], ["O", 0.5253, 0.0249, 0.6612], ["O", 0.3497, 0.2087, 0.6613]]}, "structure_after_r2scan": {"lattice_angstrom": [[9.567, 5.524, 0.0], [-9.567, 5.524, 0.0], [0.0, 0.0, 45.293]], "sites_fractional": [["Ga", 0.9971, 0.4966, 0.6183], ["Ga", 0.1537, 0.8293, 0.6193], ["Ga", 0.0039, 0.0087, 0.6173], ["Ga", 0.1701, 0.3407, 0.6204], ["Ga", 0.3308, 0.6699, 0.6198], ["Ga", 0.3348, 0.1733, 0.6207], ["Ga", 0.5041, 0.5064, 0.6209], ["Ga", 0.6615, 0.8337, 0.6202], ["Ga", 0.5007, 0.0054, 0.6202], ["Ga", 0.6676, 0.3402, 0.6194], ["Ga", 0.8616, 0.6804, 0.6206], ["Ga", 0.8334, 0.172, 0.6176], ["N", 0.1653, 0.667, 0.6049], ["N", 0.3289, 0.0004, 0.6077], ["N", 0.1711, 0.1753, 0.6051], ["N", 0.3385, 0.5073, 0.6059], ["N", 0.4974, 0.8365, 0.6056], ["N", 0.5009, 0.3388, 0.6057], ["N", 0.678, 0.672, 0.6082], ["N", 0.8304, 0.0013, 0.6058], ["N", 0.6656, 0.1724, 0.6051], ["N", 0.8339, 0.5038, 0.6051], ["N", 0.0029, 0.8477, 0.6017], ["N", 0.0026, 0.3333, 0.6043], ["Ga", 0.1669, 0.6668, 0.5622], ["Ga", 0.3321, 0.9999, 0.5633], ["Ga", 0.1677, 0.1682, 0.5623], ["Ga", 0.334, 0.5009, 0.5628], ["Ga", 0.4993, 0.8336, 0.5625], ["Ga", 0.5, 0.3342, 0.5626], ["Ga", 0.6691, 0.6674, 0.5637], ["Ga", 0.8328, 0.9995, 0.5624], ["Ga", 0.6662, 0.1674, 0.5621], ["Ga", 0.8331, 0.5006, 0.5622], ["Ga", 1.0, 0.8346, 0.5605], ["Ga", 0.0011, 0.3334, 0.5618], ["N", 0.0, 0.5, 0.548], ["N", 0.1667, 0.8333, 0.548], ["N", 0.0, 0.0, 0.548], ["N", 0.1667, 0.3333, 0.548], ["N", 0.3333, 0.6667, 0.548], ["N", 0.3333, 0.1667, 0.548], ["N", 0.5, 0.5, 0.548], ["N", 0.6667, 0.8333, 0.548], ["N", 0.5, 0.0, 0.548], ["N", 0.6667, 0.3333, 0.548], ["N", 0.8333, 0.6667, 0.548], ["N", 0.8333, 0.1667, 0.548], ["Ga", 0.0, 0.5, 0.5048], ["Ga", 0.1667, 0.8333, 0.5048], ["Ga", 0.0, 0.0, 0.5048], ["Ga", 0.1667, 0.3333, 0.5048], ["Ga", 0.3333, 0.6667, 0.5048], ["Ga", 0.3333, 0.1667, 0.5048], ["Ga", 0.5, 0.5, 0.5048], ["Ga", 0.6667, 0.8333, 0.5048], ["Ga", 0.5, 0.0, 0.5048], ["Ga", 0.6667, 0.3333, 0.5048], ["Ga", 0.8333, 0.6667, 0.5048], ["Ga", 0.8333, 0.1667, 0.5048], ["N", 0.1667, 0.6667, 0.4907], ["N", 0.3333, 1.0, 0.4907], ["N", 0.1667, 0.1667, 0.4907], ["N", 0.3333, 0.5, 0.4907], ["N", 0.5, 0.8333, 0.4907], ["N", 0.5, 0.3333, 0.4907], ["N", 0.6667, 0.6667, 0.4907], ["N", 0.8333, 1.0, 0.4907], ["N", 0.6667, 0.1667, 0.4907], ["N", 0.8333, 0.5, 0.4907], ["N", 0.0, 0.8333, 0.4907], ["N", 1.0, 0.3333, 0.4907], ["Ga", 0.1667, 0.6667, 0.4474], ["Ga", 0.3333, 1.0, 0.4474], ["Ga", 0.1667, 0.1667, 0.4474], ["Ga", 0.3333, 0.5, 0.4474], ["Ga", 0.5, 0.8333, 0.4474], ["Ga", 0.5, 0.3333, 0.4474], ["Ga", 0.6667, 0.6667, 0.4474], ["Ga", 0.8333, 1.0, 0.4474], ["Ga", 0.6667, 0.1667, 0.4474], ["Ga", 0.8333, 0.5, 0.4474], ["Ga", 0.0, 0.8333, 0.4474], ["Ga", 1.0, 0.3333, 0.4474], ["N", 0.0, 0.5, 0.4333], ["N", 0.1667, 0.8333, 0.4333], ["N", 0.0, 0.0, 0.4333], ["N", 0.1667, 0.3333, 0.4333], ["N", 0.3333, 0.6667, 0.4333], ["N", 0.3333, 0.1667, 0.4333], ["N", 0.5, 0.5, 0.4333], ["N", 0.6667, 0.8333, 0.4333], ["N", 0.5, 0.0, 0.4333], ["N", 0.6667, 0.3333, 0.4333], ["N", 0.8333, 0.6667, 0.4333], ["N", 0.8333, 0.1667, 0.4333], ["Ga", 0.0, 0.5, 0.3901], ["Ga", 0.1667, 0.8333, 0.3901], ["Ga", 0.0, 0.0, 0.3901], ["Ga", 0.1667, 0.3333, 0.3901], ["Ga", 0.3333, 0.6667, 0.3901], ["Ga", 0.3333, 0.1667, 0.3901], ["Ga", 0.5, 0.5, 0.3901], ["Ga", 0.6667, 0.8333, 0.3901], ["Ga", 0.5, 0.0, 0.3901], ["Ga", 0.6667, 0.3333, 0.3901], ["Ga", 0.8333, 0.6667, 0.3901], ["Ga", 0.8333, 0.1667, 0.3901], ["N", 0.1667, 0.6667, 0.376], ["N", 0.3333, 1.0, 0.376], ["N", 0.1667, 0.1667, 0.376], ["N", 0.3333, 0.5, 0.376], ["N", 0.5, 0.8333, 0.376], ["N", 0.5, 0.3333, 0.376], ["N", 0.6667, 0.6667, 0.376], ["N", 0.8333, 1.0, 0.376], ["N", 0.6667, 0.1667, 0.376], ["N", 0.8333, 0.5, 0.376], ["N", 0.0, 0.8333, 0.376], ["N", 1.0, 0.3333, 0.376], ["H", 0.3333, 1.0, 0.3535], ["H", 0.1667, 0.1667, 0.3535], ["H", 0.3333, 0.5, 0.3535], ["H", 0.5, 0.8333, 0.3535], ["H", 0.6667, 0.6667, 0.3535], ["H", 0.6667, 0.1667, 0.3535], ["H", 0.8333, 0.5, 0.3535], ["H", 0.0, 0.8333, 0.3535], ["H", 1.0, 0.3333, 0.3535], ["Ga", 0.9999, 0.5002, 0.0001], ["Ga", 0.1663, 0.8241, 0.9981], ["Ga", 0.9953, 0.9916, 0.9986], ["Ga", 0.1671, 0.3314, 0.0072], ["Ga", 0.3324, 0.6595, 0.9984], ["Ga", 0.33, 0.1586, 0.9996], ["Ga", 0.5005, 0.4959, 0.0007], ["Ga", 0.664, 0.8285, 0.0015], ["Ga", 0.4991, 0.9938, 0.9978], ["Ga", 0.6656, 0.3296, 0.9994], ["Ga", 0.8309, 0.6616, 0.0006], ["Ga", 0.8322, 0.1647, 0.0008], ["N", 0.1682, 0.6627, 0.0139], ["N", 0.3317, 0.9935, 0.0129], ["N", 0.1637, 0.161, 0.0134], ["N", 0.3341, 0.4965, 0.0153], ["N", 0.4957, 0.8269, 0.014], ["N", 0.4968, 0.3257, 0.0138], ["N", 0.6638, 0.6625, 0.0152], ["N", 0.8341, 0.9983, 0.0142], ["N", 0.6642, 0.1627, 0.014], ["N", 0.8315, 0.4947, 0.0144], ["N", 0.0026, 0.8295, 0.0138], ["N", 0.9998, 0.332, 0.0144], ["Ga", 0.1674, 0.667, 0.0569], ["Ga", 0.3334, 0.9983, 0.0564], ["Ga", 0.1662, 0.164, 0.0577], ["Ga", 0.3353, 0.502, 0.0582], ["Ga", 0.4991, 0.8329, 0.0568], ["Ga", 0.5, 0.3323, 0.057], ["Ga", 0.6666, 0.6664, 0.0576], ["Ga", 0.8337, 0.9998, 0.0572], ["Ga", 0.6653, 0.1659, 0.0569], ["Ga", 0.8326, 0.4993, 0.0572], ["Ga", 0.0009, 0.8326, 0.0567], ["Ga", 0.9984, 0.3335, 0.0581], ["N", 0.0, 0.5, 0.0715], ["N", 0.1667, 0.8333, 0.0715], ["N", 0.0, 0.0, 0.0715], ["N", 0.1667, 0.3333, 0.0715], ["N", 0.3333, 0.6667, 0.0715], ["N", 0.3333, 0.1667, 0.0715], ["N", 0.5, 0.5, 0.0715], ["N", 0.6667, 0.8333, 0.0715], ["N", 0.5, 0.0, 0.0715], ["N", 0.6667, 0.3333, 0.0715], ["N", 0.8333, 0.6667, 0.0715], ["N", 0.8333, 0.1667, 0.0715], ["Ga", 0.0, 0.5, 0.1147], ["Ga", 0.1667, 0.8333, 0.1147], ["Ga", 0.0, 0.0, 0.1147], ["Ga", 0.1667, 0.3333, 0.1147], ["Ga", 0.3333, 0.6667, 0.1147], ["Ga", 0.3333, 0.1667, 0.1147], ["Ga", 0.5, 0.5, 0.1147], ["Ga", 0.6667, 0.8333, 0.1147], ["Ga", 0.5, 0.0, 0.1147], ["Ga", 0.6667, 0.3333, 0.1147], ["Ga", 0.8333, 0.6667, 0.1147], ["Ga", 0.8333, 0.1667, 0.1147], ["N", 0.1667, 0.6667, 0.1288], ["N", 0.3333, 1.0, 0.1288], ["N", 0.1667, 0.1667, 0.1288], ["N", 0.3333, 0.5, 0.1288], ["N", 0.5, 0.8333, 0.1288], ["N", 0.5, 0.3333, 0.1288], ["N", 0.6667, 0.6667, 0.1288], ["N", 0.8333, 1.0, 0.1288], ["N", 0.6667, 0.1667, 0.1288], ["N", 0.8333, 0.5, 0.1288], ["N", 0.0, 0.8333, 0.1288], ["N", 1.0, 0.3333, 0.1288], ["Ga", 0.1667, 0.6667, 0.172], ["Ga", 0.3333, 1.0, 0.172], ["Ga", 0.1667, 0.1667, 0.172], ["Ga", 0.3333, 0.5, 0.172], ["Ga", 0.5, 0.8333, 0.172], ["Ga", 0.5, 0.3333, 0.172], ["Ga", 0.6667, 0.6667, 0.172], ["Ga", 0.8333, 1.0, 0.172], ["Ga", 0.6667, 0.1667, 0.172], ["Ga", 0.8333, 0.5, 0.172], ["Ga", 0.0, 0.8333, 0.172], ["Ga", 1.0, 0.3333, 0.172], ["N", 0.0, 0.5, 0.1862], ["N", 0.1667, 0.8333, 0.1862], ["N", 0.0, 0.0, 0.1862], ["N", 0.1667, 0.3333, 0.1862], ["N", 0.3333, 0.6667, 0.1862], ["N", 0.3333, 0.1667, 0.1862], ["N", 0.5, 0.5, 0.1862], ["N", 0.6667, 0.8333, 0.1862], ["N", 0.5, 0.0, 0.1862], ["N", 0.6667, 0.3333, 0.1862], ["N", 0.8333, 0.6667, 0.1862], ["N", 0.8333, 0.1667, 0.1862], ["Ga", 0.0, 0.5, 0.2294], ["Ga", 0.1667, 0.8333, 0.2294], ["Ga", 0.0, 0.0, 0.2294], ["Ga", 0.1667, 0.3333, 0.2294], ["Ga", 0.3333, 0.6667, 0.2294], ["Ga", 0.3333, 0.1667, 0.2294], ["Ga", 0.5, 0.5, 0.2294], ["Ga", 0.6667, 0.8333, 0.2294], ["Ga", 0.5, 0.0, 0.2294], ["Ga", 0.6667, 0.3333, 0.2294], ["Ga", 0.8333, 0.6667, 0.2294], ["Ga", 0.8333, 0.1667, 0.2294], ["N", 0.1667, 0.6667, 0.2435], ["N", 0.3333, 1.0, 0.2435], ["N", 0.1667, 0.1667, 0.2435], ["N", 0.3333, 0.5, 0.2435], ["N", 0.5, 0.8333, 0.2435], ["N", 0.5, 0.3333, 0.2435], ["N", 0.6667, 0.6667, 0.2435], ["N", 0.8333, 1.0, 0.2435], ["N", 0.6667, 0.1667, 0.2435], ["N", 0.8333, 0.5, 0.2435], ["N", 0.0, 0.8333, 0.2435], ["N", 1.0, 0.3333, 0.2435], ["H", 0.3333, 1.0, 0.266], ["H", 0.1667, 0.1667, 0.266], ["H", 0.3333, 0.5, 0.266], ["H", 0.5, 0.8333, 0.266], ["H", 0.6667, 0.6667, 0.266], ["H", 0.6667, 0.1667, 0.266], ["H", 0.8333, 0.5, 0.266], ["H", 0.0, 0.8333, 0.266], ["H", 1.0, 0.3333, 0.266], ["N", 0.0229, 0.7407, 0.6517], ["Zr", 0.8249, 0.0038, 0.6825], ["N", 0.7974, 0.0364, 0.8245], ["O", 0.109, 0.6965, 0.8916], ["O", 0.8708, 0.5803, 0.7716], ["O", 0.2311, 0.68, 0.7767], ["O", 0.4111, 0.9761, 0.8061], ["O", 0.1585, 0.2191, 0.7542], ["N", 0.6719, 0.0099, 0.7062], ["O", 0.3439, 0.1234, 0.7665], ["O", 0.6111, 0.8802, 0.7775], ["O", 0.6398, 0.6359, 0.9111], ["O", 0.5298, 0.5987, 0.7671], ["Zr", 0.4748, 0.3012, 0.9355], ["O", 0.5483, 0.2708, 0.8389], ["Zr", 0.1479, 0.9561, 0.9347], ["O", 0.3553, 0.4125, 0.8084], ["O", 0.6331, 0.8346, 0.6609], ["Zr", 0.8617, 0.2299, 0.8102], ["O", 0.4438, 0.8982, 0.737], ["O", 0.2727, 0.1192, 0.8271], ["Zr", 0.8007, 0.7934, 0.9339], ["O", 0.7753, 0.2712, 0.7262], ["O", 0.1742, 0.8103, 0.9561], ["Zr", 0.5133, 0.3568, 0.6892], ["Zr", 0.0521, 0.323, 0.7427], ["Zr", 0.4627, 0.8532, 0.6898], ["O", 0.3742, 0.3826, 0.9095], ["O", 0.644, 0.5317, 0.7145], ["O", 0.5159, 0.9857, 0.958], ["O", 0.535, 0.4926, 0.8559], ["Zr", 0.8373, 0.3573, 0.9327], ["Mg", 0.7802, 0.9292, 0.8641], ["O", 0.7433, 0.6961, 0.8033], ["Mg", 0.763, 0.3726, 0.7613], ["O", 0.9996, 0.5013, 0.9598], ["O", 0.876, 0.1206, 0.764], ["Zr", 0.314, 0.9985, 0.7276], ["O", 0.7581, 0.9296, 0.9072], ["Zr", 0.0069, 0.837, 0.6889], ["N", 0.26, 0.4776, 0.7601], ["Zr", 0.5068, 0.1995, 0.7977], ["O", 0.1603, 0.8508, 0.757], ["Zr", 0.1689, 0.6246, 0.9271], ["O", 0.5786, 0.3837, 0.7727], ["O", 0.3435, 0.3528, 0.7103], ["Zr", 0.3585, 0.365, 0.7628], ["Zr", 0.0636, 0.8418, 0.8699], ["O", 0.8241, 0.3133, 0.8482], ["Zr", 0.1727, 0.1877, 0.6866], ["O", 0.0198, 0.4384, 0.9071], ["Zr", 0.2116, 0.9432, 0.7974], ["O", 0.016, 0.0238, 0.6589], ["O", 0.8132, 0.6638, 0.9617], ["Zr", 0.6811, 0.0587, 0.7511], ["O", 0.6067, 0.7782, 0.8454], ["O", 0.9789, 0.4618, 0.6576], ["O", 0.9665, 0.8205, 0.9108], ["O", 0.0682, 0.2834, 0.8111], ["Mg", 0.3261, 0.5117, 0.6854], ["O", 0.3207, 0.6274, 0.9034], ["O", 0.5623, 0.0127, 0.8594], ["O", 0.4638, 0.6822, 0.7114], ["Zr", 0.2075, 0.5007, 0.8039], ["Zr", 0.6338, 0.2066, 0.8721], ["O", 0.0847, 0.5289, 0.8337], ["Mg", 0.6239, 0.677, 0.6885], ["O", 0.4086, 0.6802, 0.8091], ["O", 0.3148, 0.6176, 0.959], ["O", 0.504, 0.5144, 0.6623], ["O", 0.2163, 0.9955, 0.8943], ["Zr", 0.0838, 0.1229, 0.8304], ["O", 0.4765, 0.4715, 0.9611], ["Zr", 0.6865, 0.1939, 0.6866], ["O", 0.1865, 0.3499, 0.6608], ["Zr", 0.5435, 0.6043, 0.8196], ["O", 0.0384, 0.985, 0.7935], ["O", 0.8198, 0.8167, 0.6916], ["O", 0.3127, 0.1388, 0.9579], ["O", 0.6546, 0.337, 0.6609], ["Zr", 0.6846, 0.0155, 0.9365], ["Mg", 0.8172, 0.9102, 0.7905], ["Zr", 0.7227, 0.6323, 0.7552], ["O", 0.8156, 0.1573, 0.6582], ["O", 0.8765, 0.6272, 0.8569], ["Mg", 0.8982, 0.6671, 0.8137], ["O", 0.9897, 0.1623, 0.7071], ["Mg", 0.7016, 0.5474, 0.8807], ["O", 0.8392, 0.8343, 0.7509], ["Zr", 0.0632, 0.6228, 0.7508], ["O", 0.9665, 0.9474, 0.8565], ["O", 0.7769, 0.4311, 0.8982], ["Zr", 0.9698, 0.5066, 0.8681], ["Zr", 0.4155, 0.7049, 0.7577], ["O", 0.6757, 0.8433, 0.9612], ["O", 0.9898, 0.6735, 0.7126], ["O", 0.2678, 0.8435, 0.6945], ["Zr", 0.1049, 0.6188, 0.6817], ["O", 0.4991, 0.1784, 0.709], ["N", 0.6787, 0.19, 0.7858], ["Zr", 0.3846, 0.2865, 0.8638], ["O", 0.7293, 0.1752, 0.909], ["O", 0.3115, 0.6669, 0.6616], ["Mg", 0.0302, 0.0181, 0.7497], ["O", 0.0938, 0.7997, 0.8267], ["O", 0.6598, 0.3316, 0.9581], ["Zr", 0.4382, 0.5699, 0.9251], ["O", 0.8319, 0.1817, 0.9602], ["N", 0.1137, 0.5159, 0.7184], ["O", 0.9795, 0.4144, 0.773], ["N", 0.1495, 0.0152, 0.7114], ["O", 0.1893, 0.2458, 0.8636], ["N", 0.4881, 0.2327, 0.8963], ["Zr", 0.5589, 0.9114, 0.8226], ["O", 0.9962, 0.9754, 0.9581], ["O", 0.5164, 0.0183, 0.6608], ["O", 0.3413, 0.2059, 0.6611]]}, "definitions": "The barrier for holes is the channel's valence edge less the insulator's, and that for electrons is the insulator's conduction edge less the channel's. By our own rule, the glass's valence edge passes over one filled level for every 20 anions, which in oxides usually puts it 0.2 to 0.7 eV under the highest, and with nitrogen can put it further. Its conduction edge passes over up to as many empty levels that are spread over fewer than ten atoms.", "run_times": ["r²SCAN and HSE06 on the channel's crystal (4 atoms): 11 s on 16 vCPUs (Intel Xeon).", "melt, quench and vibrations of the glass with PET-MAD, 6 runs (106 atoms): 839 to 1,718 s each on 4 vCPUs (AMD EPYC, Intel Xeon).", "r²SCAN relaxation of the glass in the DFT code, 6 runs (106 atoms): 170 to 974 s each on 16 vCPUs (AMD EPYC, Intel Xeon).", "levels of the glass in the DFT code, once with HSE06 and twice with dielectric-dependent PBE0, 6 runs (106 atoms): 231 to 317 s each on 16 vCPUs (AMD EPYC).", "melt and quench of the insulator on the channel with PET-MAD, 10 runs (285 atoms): 745 to 1,762 s each on 16 vCPUs (AMD EPYC, Intel Xeon).", "r²SCAN relaxation of the stack in the DFT code, 10 runs (375 atoms): 302 to 993 s each on 16 vCPUs (AMD EPYC, Intel Xeon)."]}